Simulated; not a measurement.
{"formula": "LaFe2C2", "space_group": "Fddd", "property": "optical response and colour of a metal", "method": {"name": "r²SCAN", "program": "dft", "known_error": "In our tests on 21 metals, its reflectance near 633 nm missed the measured one by 4 percentage points in the median, but by 19 to 28 in copper, TiN and AuAl₂, and in an earlier test by 38 in VN."}, "notes": ["The spectrum is that of independent particles, without local fields or spin–orbit coupling. The free electrons' damping isn't calculated, but taken as 0.1 eV. The transitions between bands are smeared by 0.1 eV, and their lifetimes, which would smooth peaks and dips, are left out.", "A reflectance is a flat surface's at normal incidence, and the colour is that of its mirror reflection in daylight. They and ε are means over polarisations. The film is free-standing and has that mean ε, and the sunlight is AM1.5G. The sphere is far smaller than the wavelength, and a value for a range is a mean over photon energy.", "These are the figures of the magnetic order that is given, and can change much with that order. The plasma energy and colour can be far off if the moments are false. r²SCAN misplaces the f levels of La, so the transitions from or to them are unreliable.", "The lowest plasmon is taken as the first energy at which ε₁ rises through zero with an ε₂ under 2, or under 5 if that zero is sharp. The strongest peak of energy loss can lie far higher. Over 8 eV ε₁ often grazes zero, so the plasmon can be many eV wide, and another zero could have counted. Its energy hasn't been tested against measurement.", "The remaining notes are on the crystal's structure and ground state.", "r²SCAN puts the magnetic metals Cr, Fe and Co too low in energy beside many of their compounds, so one that has been made can seem unstable, most of all where that element is among its competing phases.", "r²SCAN can give a metal moments that are too large, or that the real one lacks, and can choose the wrong order."], "caution": "The crystal's structure or ground state is in some doubt; see the notes after the results.", "values": {"unscreened_plasma_energy_of_free_electrons_eV": 2.81, "least_unscreened_plasma_energy_over_polarisations_eV": 1.81, "polarisation_of_plasmon_and_onset": "along a", "lowest_plasmon_eV": 11.67, "interband_onset_eV": null, "reflectance_percent": {"450 nm": 47, "550 nm": 50, "633 nm": 51, "650 nm": 51}, "permittivity_at_633_nm": {"ε1": 2.6, "ε2": 19}, "interband_ε2": {"0.5 eV": 40, "0.75 eV": 33, "1 eV": 32, "1.25 eV": 30, "1.5 eV": 26, "2 eV": 18, "3 eV": 12, "5 eV": 9.3}, "colour_CIELAB": {"L*": 76, "a*": 0, "b*": 3, "C*": 3}, "sunlight_absorbed_by_an_opaque_piece_percent": 47, "daylight_through_a_10_nm_film_percent": 26, "width_of_hyperbolic_range_eV": 0.0, "absorption_of_a_small_sphere_in_water_um2_per_um3": {"400 to 700 nm": 15, "700 to 1350 nm": 4.5}, "mean_interband_ε2_from_800_to_2500_nm": 32}, "structure": {"origin_choice": 2, "cell": {"a": 5.968, "b": 8.663, "c": 9.347}, "sites": [["La", "8a", 0.125, 0.125, 0.125], ["Fe", "16g", 0.125, 0.125, 0.4919], ["C", "16f", 0.125, 0.4492, 0.125]], "relaxed_in": "r²SCAN", "starting_structure": "a calculated one from the Alexandria database"}, "ground_state": {"method": "r²SCAN", "program": "dft", "energy_above_hull_meV_per_atom": 152, "magnetic_order": "antiferromagnetic", "kind_of_order_is_decided_in_this_method": false}, "notes_on_the_results": {"notes": ["The free electrons' plasma energy is 2.81 eV (3.6 along a, 2.8 along b and 1.8 along c). The plasmon is given for light polarised along a, where the crystal conducts best. That polarisation's ε₁ first rises through zero at 0.74 eV, but with an ε₂ of 21 that is too damped to count as a plasmon. The lowest zero that is sharp, or has little loss, is the plasmon at 11.67 eV.", "For light polarised along a, the ε₂ of the transitions between bands is already over 1 at 0.3 eV, the lowest energy that is looked at, so no onset is given. A clear window, in which it stays under 1 just above the plasmon, is looked for only where the plasmon lies under 5 eV.", "At 633 nm, depending on the polarisation, it reflects 47% along a, 52% along b and 53% along c, a contrast of 6 points.", "The absorption of a small sphere of it in water has no strong, clear peak between 0.5 and 5 eV, but rises to 41 μm² per μm³ by 5 eV. The sphere's plasmon needs ε₁ near −3.5 and a small ε₂.", "From 1.20 eV to 1.96 eV, ε₁ is negative for one polarisation and positive for another, and that is the widest of several such stretches. But to count as hyperbolic it has to be larger in size than ε₂ in both, and no such range is 0.05 eV wide. Within that stretch it comes nearest at 1.56 eV, where ε is 5.2 + 21i along a, −8.1 + 26i along b and 13 + 28i along c.", "The remaining notes are on the crystal's structure and ground state.", "Another structure of this formula, one from Alexandria in space group I4/mmm, lies 29 meV per atom below the crystal.", "The magnetic order is undecided, since the lowest states are too close to rank with confidence."]}, "run_times": {"this_property": ["r²SCAN single point with independent-particle optics (10 atoms, 720 k-points, 180-point k-mesh for the optics, 136 bands, k·p interpolation between the k-points, spin-polarised): 2.3 min on 16 vCPUs (Intel Xeon)."]}}